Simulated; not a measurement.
{"formula": "FeBr2F2", "space_group": "Cmmm", "property": "band gap", "method": {"name": "HSE06, without phonons or spin–orbit coupling", "program": "dft", "known_error": "In our tests HSE06 left no gap in two magnets that are measured to have one of about 1 eV or more."}, "notes": ["The calculation keeps the crystal's symmetry, so it could miss a gap that needs orbitals or charges to order, or atoms to pair.", "The remaining notes are on the crystal's structure and ground state.", "r²SCAN+U+rVV10 can choose the wrong magnetic order, or give one to a crystal that really has none."], "caution": "The crystal's structure or ground state is in some doubt; see the notes after the results.", "structure": {"cell": {"a": 7.756, "b": 8.761, "c": 2.936}, "sites": [["Fe", "2a", 0, 0, 0], ["Br", "4i", 0, 0.2909, 0], ["F", "4h", 0.1644, 0, 0.5]], "relaxed_in": "r²SCAN+U+rVV10 (U = 2.5 eV on Fe)", "starting_structure": "a calculated one, made by putting other elements into a structure from the Materials Project or the Crystallography Open Database and relaxing it with the learned potential PET-OMat"}, "values": {"band_gap_eV": 0.0, "sizes_of_the_largest_moments_within_atomic_spheres_μB": {"Fe": 3.98, "F": 0.18}}, "ground_state": {"method": "r²SCAN+U+rVV10", "program": "dft", "energy_above_hull_meV_per_atom": 140, "band_gap_eV": 0.0, "magnetic_order": "antiferromagnetic"}, "notes_on_the_results": {"notes": ["The remaining notes are on the crystal's structure and ground state.", "The crystal comes out as a metal with its U, which suits insulators: a U favours moments, and an order of charges or orbitals that would open a gap can be missed."]}, "run_times": {"this_property": ["HSE06 single point with band energies, 2 runs (10 atoms, 90 k-points, bands at 10 k-points, spin-polarised): 27 to 50 s each on 16 vCPUs.", "PBEsol+U single point, 2 runs (10 atoms, 18 k-points, spin-polarised): 7 to 9 s each on 4 vCPUs (Intel Xeon).", "PBEsol+U search for the lowest filling of the orbitals (10 atoms, 18 k-points, spin-polarised, light settings): 6 s on 4 vCPUs (Intel Xeon).", "Together these used 22 vCPU-minutes."]}}